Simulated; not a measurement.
{"formula": "Pa2PBr2", "space_group": "C2/m", "property": "magnetic ground state among collinear orders", "method": {"name": "r²SCAN+rVV10", "program": "dft", "known_error": "On compounds of Ce, Yb and the actinides in our tests, it told rightly whether a magnet has a net moment or is an antiferromagnet in 29 of 41, and gave moments to 30 of 43 that have no magnetic order. Its competing phases and elements may have used any of our builds. Put on one zero, their energies agreed within 0.13 meV per atom in nine of ten, but about one magnetic run in fifty ended in another state."}, "notes": ["The moments are spins alone, and a site's is that within a sphere whose radius is about 0.4 of its atom's shortest bond.", "The values with spin–orbit coupling rest on a further run, with no atom moved and the spins started along c. All the others leave it out.", "Few compounds of Pa have been made, so a missing competing phase is likelier than usual.", "A partly filled 5f shell has several states in r²SCAN, and a calculation can end in one that is up to 0.1 eV per atom above the lowest, with another gap and another ranking of the magnetic orders. In our tests, r²SCAN's volumes for metals with moments on uranium, plutonium or americium ran from 6% too small to 15% too large. An order of the 5f electrons can distort a crystal far more here than it really does: in our tests it strained a cubic one by 3.5%.", "DFT can miss strong correlation in the 5f bands of protactinium, so the real states at the Fermi level may be quite different.", "Without a U, r²SCAN+rVV10 can turn an insulating oxide or halide with moments into a metal.", "r²SCAN+rVV10 can give a metal moments that are too large, or that the real one lacks, and can choose the wrong order."], "caution": "Some of these results are doubtful; see the notes after them.", "structure": {"cell": {"a": 7.104, "b": 3.835, "c": 10.26, "beta": 105.43}, "sites": [["Pa", "4i", 0.3815, 0, 0.149], ["P", "2a", 0, 0, 0], ["Br", "4i", 0.2199, 0, 0.6552]], "relaxed_in": "r²SCAN+rVV10", "starting_structure": "a calculated one from the Alexandria database"}, "values": {"magnetic_order": "antiferromagnetic", "kind_of_order_is_decided_in_this_method": true, "net_moment_μB_per_formula_unit": 0.0, "site_moments_μB": {"Pa": [0.63, -0.63]}, "with_spin_orbit": {"sizes_of_spin_moments_μB": {"Pa": 0.53}}, "without_it_on_the_same_k_points": {"sizes_of_spin_moments_μB": {"Pa": 0.63}}, "list_of_orders": [{"order": "parallel spins (0.4 μB on Pa)", "energy_meV_per_magnetic_atom": 0}, {"order": "spins opposed in none of the Pa–Pa pairs at 3.65 Å and 1/7 at 6.92 Å (0.4 μB on Pa)", "energy_meV_per_magnetic_atom": 0.0}, {"order": "the ground state's order (spins opposed in 1/3 of the Pa–Pa pairs at 3.65 Å and 5/7 at 6.92 Å)", "energy_meV_per_magnetic_atom": 8.9}, {"order": "spins opposed in 1/3 of the Pa–Pa pairs at 3.65 Å and 4/7 at 6.92 Å (0.5 μB on Pa)", "energy_meV_per_magnetic_atom": 8.9}, {"order": "spins opposed in all of the Pa–Pa pairs at 3.65 Å and none at 6.92 Å (0.5 μB on Pa)", "energy_meV_per_magnetic_atom": 9.6}]}, "ground_state": {"method": "r²SCAN+rVV10", "program": "dft", "energy_above_hull_meV_per_atom": 20}, "notes_on_the_results": {"notes": ["By their coarse meshes of k-points, the list's energies can be several meV off.", "The crystal's relaxation began in space group R-3m with 5 atoms in the primitive cell, and didn't keep that symmetry.", "The moments on protactinium are the spins alone, without the orbital moment, which opposes the spin and is usually as large or larger. The real moments on protactinium, and their order, may be quite different, and in many such metals they vanish.", "Spins are parallel out to 3.83 Å, and opposed in all of the Pa–Pa pairs at 3.86 Å and in all at 4.04 Å. The spins form alternating (1 0 −1) layers, 3.2 Å apart.", "This is the lowest state found from ten collinear starts. The list's distances and energies, per Pa, are from rougher runs with fewer k-points, on the structure relaxed from parallel spins. With the two compared states relaxed and with the full k-points, this state lies 6.8 meV per Pa below parallel spins. The list leaves out further states, from +9.6 up.", "This order ends lower than in the list, after a relaxation that strains the crystal by up to 4.1%."]}}